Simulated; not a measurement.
{"formula": "ScMg2Sn2", "space_group": "Cmcm", "property": "relaxed structure and formation energy", "method": {"name": "r²SCAN", "program": "dft", "known_error": "On alloys and other crystals with few anions or none in our tests, it missed measured formation enthalpies by 0.05 eV per atom and volumes by 1.5% on average. Its competing phases and elements may have used any of our builds. Put on one zero, their energies agreed within 0.13 meV per atom in nine of ten, but about one magnetic run in fifty ended in another state."}, "notes": ["A learned potential took the relaxation's first steps, and DFT finished it. No distortion of lower symmetry was looked for, except any that an order of spins or orbitals brings, so the crystal may be unstable against one.", "The values with spin–orbit coupling rest on a further run, with no atom moved. All the others leave it out.", "The hull is built from a list of measured and predicted phases of these elements, in the same method. Most of those were relaxed by a learned potential and then loosely by DFT, which in a few left the potential's cell as it was.", "In our tests the cohesive energies of 22 transition metals missed by 0.4 eV per atom on average, and a compound carries its elements' errors in proportion.", "The states at the Fermi level are averaged over about 0.1 eV.", "A label such as Mg1 counts that element's sites, in the structure's order.", "The formation energy is relative to hcp Sc (ferromagnetic in r²SCAN, unlike the real metal; the moments lower that metal by about 40 meV per Sc atom), hcp Mg and grey Sn.", "Our list of phases has no other structure of this formula, so none was compared.", "r²SCAN puts grey tin, the reference for Sn, about 0.1 eV per atom too far below white tin, the metal (against the real difference in Mehl et al., arXiv:2010.07168). So a metal's formation energy can be about 0.1 eV too high for each Sn atom, as our fit to measured intermetallics also finds, with a wide scatter. That changes its energy above the hull only where elemental Sn is a competing phase."], "values": {"formation_energy_eV_per_atom": -0.315, "energy_above_hull_meV_per_atom": 119, "cohesive_energy_eV_per_atom": 3.11, "band_gap_eV": 0.0, "states_at_fermi_level_per_eV_per_atom": 0.34, "unenhanced_sommerfeld_coefficient_mJ_per_K2_per_mol_of_atoms": 0.79, "density_g_per_cm3": 4.83, "volume_Å3_per_atom": 22.75, "magnetic_order": "none", "formation_energy_with_spin_orbit_eV_per_atom": -0.315, "band_gap_with_spin_orbit_eV": 0.0, "states_at_fermi_level_with_spin_orbit_per_eV_per_atom": 0.34, "dimensions_of_bonding": 3, "is_polar": false, "nearest_neighbours_Å": {"Mg–Sn": 2.96, "Sn–Sn": 3.06, "Sc–Sn": 3.11}, "neighbours": {"Sc": "8 Sn (4 at 3.11, 2 at 3.17 and 2 at 3.18 Å) and 4 Mg at 3.37 Å", "Mg1": "2 Sn at 2.96 Å, 8 Mg (4 at 3.06, 2 at 3.18 and 2 at 3.19 Å) and 2 Sc at 3.37 Å", "Mg2": "2 Sn at 2.97 Å, 8 Mg (4 at 3.06, 2 at 3.17 and 2 at 3.18 Å) and 2 Sc at 3.37 Å", "Sn1": "4 Mg (2 at 2.96 and 2 at 2.97 Å), 4 Sc at 3.11 Å and 4 Sn (2 at 3.59 and 2 at 3.61 Å) [cuboctahedron]", "Sn2": "8 Sn (4 at 3.06, 2 at 3.59 and 2 at 3.61 Å) and 4 Sc (2 at 3.17 and 2 at 3.18 Å) [distorted cuboctahedron]"}, "lowest_mixture_of_other_formulas": [{"formula": "Mg2Sn", "space_group": "Fm-3m", "share_of_atoms": 0.6, "formation_energy_eV_per_atom": -0.26, "structure_is_from": "the Materials Project"}, {"formula": "ScSn", "space_group": "I4_1/amd", "share_of_atoms": 0.4, "formation_energy_eV_per_atom": -0.695, "structure_is_by_analogy": true}], "energy_above_that_mixture_meV_per_atom": 119}, "structure": {"cell": {"a": 4.331, "b": 24.293, "c": 4.324}, "sites": [["Sc", "4c", 0, 0.1544, 0.25], ["Mg", "4c", 0, 0.5483, 0.25], ["Mg", "4c", 0, 0.9523, 0.25], ["Sn", "4c", 0, 0.3684, 0.25], ["Sn", "4c", 0, 0.7495, 0.25]], "relaxed_in": "r²SCAN", "before_relaxation": {"source": "a calculated one from the Alexandria database", "space_group": "Cmcm", "cell": {"a": 4.336, "b": 24.345, "c": 4.353}, "sites": [["Sc", "4c", 0, 0.1535, 0.25], ["Mg", "4c", 0, 0.5483, 0.25], ["Mg", "4c", 0, 0.9526, 0.25], ["Sn", "4c", 0, 0.3675, 0.25], ["Sn", "4c", 0, 0.7506, 0.25]]}}, "notes_on_the_results": {"notes": ["No lower state came from starting with parallel or opposed spins."]}, "run_times": {"relaxation_and_ground_state": ["The learned potential PET-MAD, first guess at the structure, which DFT may not use (10 atoms): 10 s on 4 vCPUs (AMD EPYC).", "r²SCAN single point, 8 runs (10 atoms): from 11 s (128 k-points, light settings) to 29 s (128 k-points, spin-polarised, light settings) on 4 vCPUs, summing to 2.3 min.", "r²SCAN single point, 4 runs (20 atoms, spin-polarised, light settings): from 10 s (64 k-points) to 24 s (98 k-points) on 16 vCPUs (AMD EPYC), summing to 60 s.", "r²SCAN relaxation, 2 runs (10 atoms): 8 s (243 k-points, 5 steps) and 12 s (384 k-points, 4 steps) on 16 vCPUs (AMD EPYC).", "r²SCAN single point with band energies (10 atoms, 243 k-points, bands at 177 k-points): 9 s on 16 vCPUs (AMD EPYC).", "r²SCAN single point with density of states (10 atoms, 100 k-points, 800-point k-mesh for the density of states): 11 s on 16 vCPUs (AMD EPYC).", "r²SCAN+SOC single point with density of states (10 atoms, 100 k-points, 800-point k-mesh for the density of states): 17 s on 16 vCPUs (AMD EPYC).", "Together these used 41 vCPU-minutes."]}}